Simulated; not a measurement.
{"formula": "RbK2CdCl5", "space_group": "Immm", "property": "relaxed structure and formation energy", "method": {"name": "r²SCAN+rVV10", "program": "dft"}, "notes": ["A learned potential took the relaxation's first steps, and DFT finished it. No distortion of lower symmetry was looked for, except any that an order of spins or orbitals brings, so the crystal may be unstable against one.", "The hull is built from a list of measured and predicted phases of these elements, in the same method. Most of those were relaxed by a learned potential and then loosely by DFT, which in a few left the potential's cell as it was.", "A label such as Cl1 counts that element's sites, in the structure's order.", "The formation energy is relative to bcc Rb, bcc K, hcp Cd and Cl₂ molecules.", "Our list of phases has no other structure of this formula, so none was compared.", "The gap of a halide in r²SCAN+rVV10 is typically 25 to 35% too narrow, by our tests."], "values": {"formation_energy_eV_per_atom": -2.002, "energy_above_hull_meV_per_atom": 38, "cohesive_energy_eV_per_atom": 3.18, "band_gap_eV": 4.25, "gap_is_direct": false, "least_direct_gap_eV": 4.27, "density_g_per_cm3": 2.77, "volume_Å3_per_atom": 30.25, "magnetic_order": "none", "dimensions_of_bonding": 3, "is_polar": false, "nearest_neighbours_Å": {"Cd–Cl": 2.52, "K–Cl": 3.04, "Rb–Cl": 3.65}, "neighbours": {"Rb": "10 Cl (8 at 3.65 and 2 at 3.66 Å)", "K": "7 Cl (1 at 3.04, 2 at 3.06 and 4 at 3.31 Å)", "Cd": "6 Cl (2 at 2.52 and 4 at 2.63 Å) [CdCl₆ octahedron]", "Cl1": "2 Cd at 2.52 Å (180° apart), 2 K at 3.04 Å and 2 Rb at 3.66 Å", "Cl2": "1 Cd at 2.63 Å, 3 K (1 at 3.06 and 2 at 3.31 Å) and 2 Rb at 3.65 Å"}, "shortest_distances_of_other_pairs_Å": {"K–Cd": 3.95}, "lowest_mixture_of_other_formulas": [{"formula": "K4CdCl6", "space_group": "R-3c", "share_of_atoms": 0.407, "formation_energy_eV_per_atom": -2.081, "structure_is_from": "the Materials Project"}, {"formula": "Rb3KCdCl6", "space_group": "R-3c", "share_of_atoms": 0.407, "formation_energy_eV_per_atom": -2.099, "structure_is_from": "the Materials Project"}, {"formula": "KCdCl3", "space_group": "Pnma", "share_of_atoms": 0.185, "formation_energy_eV_per_atom": -1.818, "structure_is_from": "the Materials Project"}], "energy_above_that_mixture_meV_per_atom": 38}, "structure": {"cell": {"a": 5.036, "b": 7.315, "c": 14.782}, "sites": [["Rb", "2a", 0, 0, 0], ["K", "4j", 0.5, 0, 0.2941], ["Cd", "2c", 0.5, 0.5, 0], ["Cl", "2d", 0.5, 0, 0.5], ["Cl", "8l", 0, 0.2486, 0.3712]], "relaxed_in": "r²SCAN+rVV10", "before_relaxation": {"source": "a calculated one from the Alexandria database", "space_group": "Immm", "cell": {"a": 5.166, "b": 7.504, "c": 15.037}, "sites": [["Rb", "2a", 0, 0, 0], ["K", "4j", 0.5, 0, 0.2936], ["Cd", "2c", 0.5, 0.5, 0], ["Cl", "2d", 0.5, 0, 0.5], ["Cl", "8l", 0, 0.2456, 0.3715]]}}, "notes_on_the_results": {"notes": ["Through its 6 Cl, Cd shares corners with 2 Cd (Cd–Cl–Cd 180°). That count leaves out Rb and K.", "No moments survive from a start with parallel spins.", "The band gap is indirect, from the zone-boundary point k = (0, 0, 1) to Γ. The least direct gap lies at Γ. Here k is in the reciprocal axes of the conventional cell."], "on_the_method": {"known_error": "On compounds with a large volume per atom in our tests, it missed measured formation enthalpies by 0.06 eV per atom and volumes by 1.7% on average. Its competing phases and elements may have used any of our builds. Put on one zero, their energies agreed within 0.13 meV per atom in nine of ten, but about one magnetic run in fifty ended in another state."}}, "run_times": {"relaxation_and_ground_state": ["The learned potential PET-MAD, first guess at the structure, which DFT may not use (9 atoms): 12 s on 4 vCPUs (Intel Xeon).", "r²SCAN+rVV10 single point, 2 runs (9 atoms): 10 s (45 k-points, spin-polarised) and 13 s (135 k-points) on 4 vCPUs (Intel Xeon).", "r²SCAN+rVV10 relaxation (9 atoms, 45 k-points, 5 steps): 16 s on 4 vCPUs (Intel Xeon).", "r²SCAN+rVV10 single point with band energies, 2 runs (9 atoms, 48 k-points): 6 s (bands at 8 k-points) and 13 s (bands at 43 k-points) on 4 vCPUs (Intel Xeon).", "Together these used 4.7 vCPU-minutes."]}}